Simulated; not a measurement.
{"material": "P2₁ HfZrO₄(10-2) on P-6m2 WC(11-20)", "what": "A dielectric film's permittivity, and the inverse capacitance of its ideal interface, calculated in r²SCAN+rVV10", "check_against_measurements": "The interface capacitance from this method failed its check against measurements, so it is only an ideal, abrupt interface's and shouldn't be taken for a real device's. On six measured capacitors it did worse than guessing, being about 60 m²/F too low for two of amorphous Al₂O₃, for which sapphire stood in, and from 7 too low to 9 too high for the others. The permittivities were far better than guessing, but also missed the bars that were set beforehand: the static one through a few crystals with soft modes, and the electronic one narrowly.", "cell": {"method": "Both lattices are from r²SCAN+rVV10 in VASP, and the electrode is strained to fit the film. This is the pair's smallest fit, whose faces needn't be those that would grow. The learned potential PET-MAD, with D3's dispersion, relaxed 32 placings and chose the endings and how the two lie. r²SCAN+rVV10 in our DFT code then relaxed the stack to 0.01 eV/Å, within any symmetry that it nearly had, and with the electrode's last 3 Å held where that potential left it. The DFT runs have no spin. It wasn't searched for unstable modes, and nothing tests whether the two would react.", "film": {"bulk_lattice_lengths_A": [5.039, 5.06, 5.247], "atoms": 120, "thickness_between_outer_atoms_A": 22.7, "plane_at_the_interface_before_relaxing": "2 O and 1 Zr and 1 Hf"}, "electrode": {"bulk_lattice_lengths_A": [2.905, 2.905, 2.833], "atoms": 56, "thickness_between_outer_atoms_A": 8.6, "plane_at_the_interface_before_relaxing": "4 W and 4 C", "strain_in_the_plane": "+0.6% and +0.3%"}, "shortest_distance_across": "1.96 Å, from the electrode's W to the film's O"}, "warnings": ["The film is one ordered cell that stands in for an alloy, and its face is named on that cell's axes."], "definitions": "The permittivity is along the film's normal. For a film of thickness t, 1/C per area is t/(ε ε₀) plus this one interface's inverse capacitance, and a capacitor's other interface adds its own. t counts from where the film would begin if all its atoms had the density of its middle, and each Å by which that plane is moved into the film adds 11.29/ε m²/F. A negative value only means that the film acts thinner than t. The added oxide thickness is the same quantity in Å of SiO₂. The electrode's imperfect screening is included. A small part of that, the Fermi level's rise within its bands, was worked out from its levels outside the program. Here t counts from 1.34 Å above the electrode's highest atom. Our DFT code's own output counts t from the input's dielectric_boundary, midway between the two sides, and lacks that small part, so it prints another value.", "with_relaxed_ions": {"method": "r²SCAN+rVV10, on 5×3 k-points with 0.15 eV of Gaussian smearing. A charged sheet over the film draws in 3×10¹² electrons per cm², and the values come from a straight line through the potential's change in the film. The ions relax in its field, at 0 K, with the film free along its normal and in shear but clamped in its plane. Constant forces cancel those that the first relaxation left.", "program": "Our DFT code (PAW, 500 eV)", "known_error": "The permittivity was a median of 4% from measurements at room temperature, on 39 crystals, but four of the five measured above 30 came out 18 to 110% too high. The inverse capacitance failed its check, and in trials on about 40 stacks a thicker film, a tighter relaxation or an electrode's finer k-mesh moved it by up to 0.8 m²/F, but for one that then fell into another structure.", "errors_from_the_lines_bend_and_any_leak_alone": {"permittivity": 0.09, "inverse_capacitance_m2_per_F": 0.03}, "static_permittivity": 20.8, "inverse_interface_capacitance_m2_per_F": 0.7, "added_oxide_thickness_A": 0.2}, "with_frozen_ions": {"method": "r²SCAN+rVV10, on 5×3 k-points with 0.15 eV of Gaussian smearing. A charged sheet over the film draws in 3×10¹² electrons per cm², and the values come from a straight line through the potential's change in the film. The ions are frozen.", "program": "Our DFT code (PAW, 500 eV)", "known_error": "The permittivity was 5% too high on average, against 36 measured crystals. This inverse capacitance wasn't compared with measurements. A k-mesh twice as fine moved it by up to 0.3 m²/F on ten electrodes. VASP repeated it within 0.5 on five of the six stacks that had a value in both codes.", "errors_from_the_lines_bend_and_any_leak_alone": {"permittivity": 0.01, "inverse_capacitance_m2_per_F": 0.07}, "electronic_permittivity": 4.84, "inverse_interface_capacitance_m2_per_F": 1.4, "added_oxide_thickness_A": 0.5}, "bulk_crystal": {"method": "The dielectric response of the film's bulk crystal in r²SCAN+rVV10, along the film's normal, at 0 K and in a fixed cell", "program": "our DFT code", "known_error": "Against measurements, the electronic value was 5% too high on average (41 crystals). The static one was a median of 5% off (43), but up to 60% too high where a mode is soft, and over three times too high in rutile.", "pressure_at_this_lattice_GPa": 0.3, "static_permittivity": 20.7, "electronic_permittivity": 4.86}, "structure": {"about": "As relaxed above. The first 120 atoms are the film's.", "cell_in_the_plane_A": [[5.06, 0.0], [0.0, 11.362]], "symbols": "Hf O Zr O O O O O O Zr O Hf Hf O Zr O O O O O O Zr O Hf Hf O Zr O O O O O O Zr O Hf Hf O Zr O O O O O O Zr O Hf Hf O Zr O O O O O O Zr O Hf Hf O Zr O O O O O O Zr O Hf Hf O Zr O O O O O O Zr O Hf Hf O Zr O O O O O O Zr O Hf Hf O Zr O O O O O O Zr O Hf Hf O Zr O O O O O O Zr O Hf W C W C W C W C W C W C W C W C W C W C W C W C W C W C W C W C W C W C W C W C W C W C W C W C W C W C W C W C", "positions_A": "0.39 9.63 38.10; 1.52 8.28 38.93; 2.32 4.02 38.32; 1.30 2.47 38.98; 1.10 5.60 38.17; 3.58 5.75 37.99; 1.56 11.24 37.98; 4.11 11.31 37.88; 4.07 3.28 37.58; 0.22 1.57 37.54; 4.00 8.53 37.23; 2.32 7.22 37.43; 4.88 5.10 36.58; 1.53 3.71 36.49; 2.69 10.98 36.29; 1.45 9.11 36.42; 1.33 1.21 35.83; 3.84 1.31 35.62; 1.11 6.59 35.75; 3.64 6.65 35.56; 4.34 10.23 35.22; 4.90 8.28 35.20; 4.22 4.00 34.94; 2.52 2.79 34.89; 0.03 0.53 34.13; 1.82 10.76 34.20; 2.42 6.40 33.87; 1.74 4.49 33.87; 1.18 8.11 33.58; 3.70 8.20 33.37; 1.23 2.08 33.36; 3.76 2.19 33.18; 4.28 5.80 32.93; 4.99 3.89 32.92; 4.29 10.83 32.60; 2.46 9.72 32.62; 4.98 7.47 31.81; 1.73 6.33 31.83; 2.46 1.95 31.51; 1.77 11.39 31.52; 1.20 3.65 31.21; 3.73 3.75 31.04; 1.20 8.97 31.06; 3.73 9.07 30.88; 4.30 1.32 30.59; 4.99 10.77 30.57; 4.27 6.38 30.27; 2.45 5.24 30.28; 4.99 3.01 29.49; 1.75 1.87 29.49; 2.46 8.83 29.19; 1.76 6.92 29.17; 1.20 10.54 28.88; 3.73 10.63 28.71; 1.19 4.50 28.72; 3.73 4.60 28.55; 4.30 8.22 28.26; 4.98 6.31 28.24; 4.28 1.91 27.94; 2.46 0.77 27.94; 4.99 9.90 27.15; 1.74 8.76 27.16; 2.45 4.37 26.87; 1.76 2.45 26.84; 1.20 6.07 26.55; 3.72 6.17 26.38; 1.20 0.03 26.39; 3.73 0.14 26.21; 4.28 3.75 25.93; 4.99 1.84 25.90; 4.27 8.81 25.60; 2.46 7.67 25.61; 4.99 5.45 24.83; 1.72 4.29 24.84; 2.45 11.26 24.53; 1.75 9.35 24.52; 1.20 1.59 24.23; 3.73 1.69 24.02; 1.20 6.93 24.06; 3.73 7.05 23.87; 4.26 10.63 23.57; 5.00 8.73 23.55; 4.25 4.35 23.29; 2.46 3.20 23.31; 4.98 0.93 22.46; 1.70 11.14 22.52; 2.47 6.80 22.19; 1.75 4.89 22.19; 1.21 8.47 21.89; 3.74 8.60 21.64; 1.18 2.48 21.80; 3.72 2.59 21.51; 4.28 6.17 21.22; 4.97 4.29 21.27; 4.19 11.27 20.90; 2.46 10.10 20.94; -0.03 7.87 20.09; 1.76 6.73 20.15; 2.34 2.37 19.94; 1.57 0.47 20.01; 1.12 4.02 19.62; 3.66 4.07 19.27; 1.22 9.38 19.43; 3.78 9.52 19.08; 3.75 1.43 18.65; 0.02 11.18 18.84; 4.38 6.74 18.56; 2.58 5.77 18.60; 4.99 3.62 17.77; 1.24 2.08 18.02; 2.64 9.23 17.38; 1.87 7.41 17.49; 1.38 10.85 17.32; 3.87 10.91 16.65; 1.36 4.90 17.23; 3.97 5.06 16.55; 4.23 8.28 16.34; 0.40 6.56 16.29; 4.12 2.42 16.34; 2.55 1.11 16.89; 3.50 2.31 6.00; 2.05 3.73 6.03; 1.08 2.31 7.29; 4.46 3.73 7.32; 3.62 2.31 8.78; 1.92 3.73 8.78; 1.08 2.31 10.22; 4.46 3.73 10.22; 3.61 2.31 11.64; 1.92 3.73 11.67; 1.11 2.31 13.14; 4.44 3.75 13.11; 3.60 2.34 14.45; 2.03 3.69 14.41; 3.50 5.15 6.00; 2.05 6.57 6.03; 1.08 5.15 7.29; 4.46 6.57 7.32; 3.62 5.15 8.78; 1.92 6.57 8.78; 1.07 5.15 10.22; 4.45 6.57 10.22; 3.60 5.16 11.65; 1.91 6.57 11.68; 1.06 5.15 13.15; 4.41 6.56 13.09; 3.51 5.19 14.54; 1.98 6.58 14.50; 3.50 7.99 6.00; 2.05 9.41 6.03; 1.08 7.99 7.29; 4.46 9.41 7.32; 3.62 7.99 8.78; 1.92 9.41 8.78; 1.07 7.99 10.23; 4.46 9.41 10.23; 3.60 7.99 11.66; 1.92 9.41 11.70; 1.07 7.99 13.16; 4.46 9.41 13.15; 3.57 7.95 14.50; 2.06 9.45 14.53; 3.50 10.83 6.00; 2.05 0.89 6.03; 1.08 10.83 7.29; 4.46 0.89 7.32; 3.62 10.83 8.78; 1.92 0.89 8.78; 1.08 10.83 10.23; 4.47 0.88 10.22; 3.62 10.83 11.67; 1.94 0.88 11.68; 1.12 10.84 13.19; 4.47 0.88 13.13; 3.62 10.81 14.55; 2.13 0.91 14.51"}, "run_times": ["structure search with the learned potential PET-MAD and D3 (176 atoms): 357 s on 16 vCPUs (Intel Xeon).", "r²SCAN+rVV10 relaxation of the stack in our DFT code (176 atoms): 1,562 s on 32 vCPUs (AMD EPYC).", "r²SCAN+rVV10 gating of the stack with frozen ions in our DFT code (176 atoms): 760 s on 32 vCPUs (AMD EPYC).", "r²SCAN+rVV10 gating of the stack with relaxed ions in our DFT code (176 atoms): 2,843 s on 60 vCPUs (Intel Xeon).", "r²SCAN+rVV10 dielectric response of the bulk crystal in our DFT code (12 atoms): 72 s on 16 vCPUs (AMD EPYC)."]}